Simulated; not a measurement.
{"material": "amorphous LaYO₃ on monolayer WS₂", "family": "amorphous insulators on monolayer channels", "design": {"channel": "WS2", "host": "Y", "guest": "La", "share": 0.5, "nitrogen": 0}, "what": "one periodic stack of partly crystallised LaYO₃ and monolayer WS₂, with two interfaces", "formula": "La21W12Y21H8O67S24", "method": "A stack is periodic, with one perfect trigonal prismatic sheet of 12 formula units between the two faces of a film of the insulator. The film was melted and quenched alone by the learned potential PET-MAD, with every mass set to 25 u, and four hydrogens on each face, which extra anions balance (two H₂O in an oxide). Restraints kept it within 21 Å, the anions apart, and each hydrogen on an anion near its face. That potential, with D3's dispersion, laid the sheet on the film and set the stack's height. Then r²SCAN+rVV10 relaxed its atoms for up to about eight steps at Γ, and r²SCAN at one other k-point lined up the sheet and the film's middle by the potentials at their atoms. The insulator's edges are medians over 6 cells of the glass alone, which PET-MAD quenched and r²SCAN relaxed. They are from PBE0 with 1/ε∞ of exact exchange, in one snapshot of PET-MAD's zero-point and 300 K vibrations. The sheet is cut from the 2H crystal, as r²SCAN+rVV10 relaxes that. Its edges are the free sheet's in HSE06, each moved as spin–orbit coupling moves r²SCAN's. The code is our DFT code, but for the crystal, the spin–orbit shifts and the glass's ε∞, which are VASP's.", "check_against_measurements": {"summary": "This method failed its check, against 20 barriers for holes by photoemission on MoS₂ and WS₂ of one or more layers. A change of insulator was 1.31 eV off (root mean square), where 0.5 was allowed and predicting no change gives 1.28. The values were 1.0 eV off, and the worst, one each of TiO₂ and ZnO, 2.5 eV. Three changes of channel on silica were 0.95 eV off, against 0.57. Six conduction edges by internal photoemission were from 0.4 eV too low to 1.4 eV too high. These figures are from before hydrogen was tethered to the anions in the melt. The channel's gap, which the barrier for electrons subtracts, is unchecked, as are the density, the permittivity and the bonds.", "properties": {}}, "caveats": ["The barriers rest on the dipoles of the film's faces, which the potential and the assumed amount of hydrogen set, and the standard errors leave that out. The potential feels no long-range field, and nothing keeps a film unpolarised. So a stack's barriers are for the film's middle, between faces whose own can differ by 2 eV. An insulator that is grown on a sheet may meet it quite differently, and its screening of the sheet's gap isn't included.", "A stack has a gap if r²SCAN gives it over 0.3 eV at its one k-point. The others are averaged in, and the mean is unsound if they are the majority.", "By our own rule, a cell is partly crystallised if its cations' strongest Bragg peak is over half a perfect crystal's. Glassy ones have 0.15 to 0.4 of it, and some lie between.", "The hybrid's gaps of these glasses can miss those of real films by about 2 eV either way. Silica's is 9.9 eV against a measured 8.9 (Afanas'ev and Stesmans, 2000).", "The quick quench leaves defects in some films, such as molecules of water, or silicon with under four anions."], "against_photoemission": "This very pair wasn't compared. In the check's Y₂O₃ on monolayer WS₂, the barrier for holes is 1.40 eV below one group's measured value. This design may miss by another amount.", "this_stack": {"electron_barrier_ev": 3.453, "hole_barrier_ev": -0.157, "r2scan_gap_at_one_k_point_ev": 0.961}, "mean_of_all_stacks": {"electron_barrier_ev": 3.255, "hole_barrier_ev": 0.04, "percent_with_a_gap": 100.0}, "partly_crystallised": true, "strongest_bragg_peak_of_the_cations": 0.572, "closest_pair_across_without_hydrogen": {"atoms": "S–O", "angstrom": 2.84}, "hydrogens_on_no_anion": 0, "quench_ps": 15.0, "structure_from_learned_potential": {"lattice_angstrom": [[10.97, 0.0, 0.0], [-5.485, 9.5, 0.0], [0.0, 0.0, 25.775]], "sites_fractional": [["W", 0.1643, 0.6652, 0.0622], ["S", 0.8295, 0.3309, 0.002], ["S", 0.8295, 0.3323, 0.1236], ["W", 0.3285, 0.9972, 0.0632], ["S", 0.9962, 0.6646, 0.0017], ["S", 0.9973, 0.6653, 0.122], ["W", 0.1629, 0.1647, 0.0631], ["S", 0.8297, 0.832, 0.0019], ["S", 0.8297, 0.8309, 0.1231], ["W", 0.3301, 0.4992, 0.0625], ["S", 0.9968, 0.1651, 0.0026], ["S", 0.9968, 0.1654, 0.1237], ["W", 0.4961, 0.8319, 0.063], ["S", 0.1632, 0.4975, 0.0017], ["S", 0.163, 0.499, 0.1228], ["W", 0.4964, 0.3311, 0.0632], ["S", 0.1634, 0.9989, 0.0021], ["S", 0.1619, 0.998, 0.1236], ["W", 0.663, 0.6652, 0.0624], ["S", 0.3314, 0.3322, 0.0032], ["S", 0.3297, 0.3326, 0.1235], ["W", 0.8304, 0.9983, 0.0632], ["S", 0.4966, 0.6658, 0.002], ["S", 0.4966, 0.6655, 0.1235], ["W", 0.6636, 0.166, 0.0632], ["S", 0.3309, 0.8322, 0.0021], ["S", 0.3296, 0.8308, 0.1237], ["W", 0.8293, 0.4968, 0.0623], ["S", 0.4949, 0.1641, 0.003], ["S", 0.4957, 0.1645, 0.1236], ["W", 0.9963, 0.8322, 0.0623], ["S", 0.6626, 0.4977, 0.002], ["S", 0.6613, 0.4973, 0.1223], ["W", 0.9961, 0.3314, 0.0629], ["S", 0.6643, 0.9997, 0.0035], ["S", 0.6632, 0.9988, 0.1236], ["La", 0.1973, 0.0469, 0.6231], ["La", 0.5529, 0.9733, 0.4343], ["Y", 0.249, 0.7679, 0.3639], ["Y", 0.842, 0.9898, 0.5125], ["O", 0.1395, 0.7979, 0.4346], ["La", 0.1883, 0.7233, 0.6431], ["O", 0.6324, 0.3042, 0.6713], ["O", 0.5574, 0.8665, 0.8922], ["O", 0.4056, 0.7344, 0.4174], ["Y", 0.8438, 0.6805, 0.5372], ["O", 0.8021, 0.0878, 0.4437], ["O", 0.7483, 0.5198, 0.7583], ["O", 0.3274, 0.206, 0.815], ["O", 0.0546, 0.069, 0.7748], ["Y", 0.9209, 0.7277, 0.4007], ["O", 0.33, 0.1966, 0.5536], ["O", 0.0574, 0.4718, 0.2636], ["O", 0.2975, 0.5027, 0.4981], ["Y", 0.0608, 0.4162, 0.3505], ["O", 0.6537, 0.9421, 0.3472], ["O", 0.795, 0.8509, 0.7117], ["O", 0.0268, 0.6045, 0.3581], ["O", 0.273, 0.1333, 0.4302], ["O", 0.7843, 0.5371, 0.6032], ["O", 0.8131, 0.6059, 0.2219], ["O", 0.5741, 0.464, 0.8668], ["O", 0.3824, 0.9922, 0.6322], ["O", 0.4019, 0.991, 0.3568], ["O", 0.5937, 0.8593, 0.51], ["O", 0.454, 0.4035, 0.4442], ["O", 0.4977, 0.2915, 0.3299], ["O", 0.5861, 0.5807, 0.6673], ["La", 0.8437, 0.0252, 0.6467], ["O", 0.9678, 0.5237, 0.6758], ["O", 0.5927, 0.9168, 0.6354], ["Y", 0.4179, 0.2592, 0.8892], ["Y", 0.8302, 0.9643, 0.7875], ["Y", 0.1952, 0.6139, 0.7951], ["O", 0.629, 0.2394, 0.4241], ["O", 0.8144, 0.5377, 0.4574], ["Y", 0.5299, 0.7142, 0.3419], ["O", 0.0106, 0.473, 0.5502], ["O", 0.9954, 0.9338, 0.3587], ["Y", 0.2111, 0.9983, 0.762], ["La", 0.8433, 0.3287, 0.476], ["O", 0.908, 0.1745, 0.832], ["O", 0.3413, 0.2435, 0.6806], ["Y", 0.632, 0.4399, 0.3932], ["O", 0.3046, 0.6559, 0.7008], ["O", 0.9685, 0.5376, 0.8144], ["O", 0.2971, 0.3092, 0.2522], ["O", 0.431, 0.7376, 0.8034], ["La", 0.4794, 0.6264, 0.8668], ["La", 0.5055, 0.3428, 0.7486], ["La", 0.2448, 0.1024, 0.3447], ["O", 0.6359, 0.2468, 0.5483], ["Y", 0.1559, 0.2817, 0.8187], ["La", 0.4828, 0.9646, 0.8209], ["La", 0.1248, 0.3234, 0.5613], ["O", 0.3317, 0.4672, 0.6096], ["O", 0.393, 0.4706, 0.7614], ["O", 0.6454, 0.6584, 0.3965], ["O", 0.8623, 0.1673, 0.5622], ["O", 0.8108, 0.208, 0.6749], ["O", 0.1245, 0.246, 0.365], ["Y", 0.2148, 0.3075, 0.4433], ["O", 0.6444, 0.983, 0.7542], ["Y", 0.4702, 0.2253, 0.4875], ["O", 0.914, 0.8455, 0.473], ["O", 0.7677, 0.5438, 0.3252], ["La", 0.5362, 0.7206, 0.7286], ["Y", 0.8857, 0.0607, 0.37], ["La", 0.5227, 0.6943, 0.5927], ["O", 0.0899, 0.393, 0.7575], ["La", 0.8726, 0.3707, 0.7475], ["La", 0.8118, 0.606, 0.8398], ["O", 0.2344, 0.8435, 0.8065], ["O", 0.396, 0.9962, 0.494], ["O", 0.4486, 0.0938, 0.7524], ["O", 0.7258, 0.7554, 0.8224], ["O", 0.0651, 0.4176, 0.4382], ["O", 0.2028, 0.2339, 0.8993], ["O", 0.1045, 0.864, 0.6893], ["O", 0.5088, 0.6087, 0.2681], ["La", 0.5225, 0.3812, 0.6093], ["La", 0.6235, 0.1568, 0.3234], ["O", 0.0776, 0.1435, 0.4995], ["Y", 0.4969, 0.9795, 0.5657], ["O", 0.1662, 0.8177, 0.2851], ["O", 0.2943, 0.6081, 0.3247], ["O", 0.6346, 0.2532, 0.2404], ["La", 0.194, 0.6472, 0.4955], ["La", 0.5827, 0.4459, 0.2581], ["O", 0.8164, 0.8504, 0.583], ["O", 0.6054, 0.5835, 0.537], ["La", 0.8342, 0.6652, 0.6822], ["O", 0.0898, 0.8285, 0.5597], ["Y", 0.5147, 0.6234, 0.4682], ["O", 0.3332, 0.7471, 0.5701], ["O", 0.8556, 0.2353, 0.3418], ["O", 0.2438, 0.4986, 0.8544], ["La", 0.2357, 0.391, 0.6905], ["Y", 0.1504, 0.9648, 0.4883], ["Y", 0.5681, 0.078, 0.6882], ["Y", 0.9642, 0.6034, 0.2777], ["O", 0.5543, 0.1627, 0.8824], ["La", 0.2788, 0.5202, 0.2421], ["Y", 0.8267, 0.3592, 0.6119], ["O", 0.0845, 0.1858, 0.6348], ["H", 0.2527, 0.2443, 0.2239], ["H", 0.6859, 0.2495, 0.2107], ["H", 0.837, 0.6261, 0.186], ["H", 0.2265, 0.8657, 0.2561], ["H", 0.5956, 0.1521, 0.9138], ["H", 0.8739, 0.1939, 0.8634], ["H", 0.1642, 0.2616, 0.9273], ["H", 0.6021, 0.9092, 0.9245]]}, "structure_after_r2scan": {"lattice_angstrom": [[10.97, 0.0, 0.0], [-5.485, 9.5, 0.0], [0.0, 0.0, 25.775]], "sites_fractional": [["W", 0.1718, 0.7218, 0.0612], ["S", 0.8381, 0.3875, 0.0006], ["S", 0.8383, 0.3885, 0.1228], ["W", 0.3374, 0.0539, 0.062], ["S", 0.0046, 0.7209, 0.0003], ["S", 0.0054, 0.7211, 0.122], ["W", 0.1712, 0.221, 0.0617], ["S", 0.8377, 0.8877, 0.0007], ["S", 0.8383, 0.8874, 0.1226], ["W", 0.3381, 0.5552, 0.062], ["S", 0.0053, 0.2213, 0.0006], ["S", 0.005, 0.2213, 0.1229], ["W", 0.5047, 0.8879, 0.0616], ["S", 0.1712, 0.5541, 0.0007], ["S", 0.1706, 0.555, 0.1224], ["W", 0.5049, 0.3889, 0.0619], ["S", 0.1716, 0.0545, 0.0008], ["S", 0.1709, 0.054, 0.1228], ["W", 0.6708, 0.7207, 0.0618], ["S", 0.3389, 0.3895, 0.0015], ["S", 0.3379, 0.3883, 0.1226], ["W", 0.8388, 0.0549, 0.0619], ["S", 0.5041, 0.7202, 0.0011], ["S", 0.5046, 0.7217, 0.1231], ["W", 0.6722, 0.2216, 0.0619], ["S", 0.3387, 0.8884, 0.0004], ["S", 0.338, 0.8875, 0.1226], ["W", 0.8381, 0.5542, 0.0616], ["S", 0.5042, 0.2218, 0.0017], ["S", 0.5048, 0.2213, 0.1228], ["W", 0.005, 0.8876, 0.0615], ["S", 0.6716, 0.5549, 0.0006], ["S", 0.6708, 0.554, 0.1222], ["W", 0.0042, 0.3872, 0.0617], ["S", 0.6722, 0.0547, 0.001], ["S", 0.6717, 0.0546, 0.1227], ["La", 0.186, 0.029, 0.6232], ["La", 0.5485, 0.9503, 0.4362], ["Y", 0.2435, 0.7482, 0.3615], ["Y", 0.8386, 0.9687, 0.5138], ["O", 0.1369, 0.7841, 0.4309], ["La", 0.1784, 0.7048, 0.6381], ["O", 0.6253, 0.2819, 0.672], ["O", 0.5473, 0.8401, 0.8946], ["O", 0.4018, 0.7157, 0.4152], ["Y", 0.8417, 0.6605, 0.5368], ["O", 0.7988, 0.0672, 0.4451], ["O", 0.7569, 0.5042, 0.7575], ["O", 0.3202, 0.1804, 0.8153], ["O", 0.0504, 0.0545, 0.776], ["Y", 0.9182, 0.7108, 0.3993], ["O", 0.3238, 0.1634, 0.553], ["O", 0.0518, 0.4381, 0.2624], ["O", 0.2967, 0.4896, 0.5005], ["Y", 0.0634, 0.3942, 0.3521], ["O", 0.6528, 0.9272, 0.3482], ["O", 0.7853, 0.8316, 0.7129], ["O", 0.0227, 0.5784, 0.3569], ["O", 0.2699, 0.1157, 0.4321], ["O", 0.7805, 0.5164, 0.6031], ["O", 0.8201, 0.5899, 0.2163], ["O", 0.5764, 0.4444, 0.8678], ["O", 0.3737, 0.9709, 0.633], ["O", 0.3916, 0.9713, 0.3503], ["O", 0.5907, 0.8403, 0.5112], ["O", 0.4533, 0.3863, 0.4474], ["O", 0.4942, 0.2794, 0.3298], ["O", 0.572, 0.5446, 0.6738], ["La", 0.8358, 0.0047, 0.6459], ["O", 0.9676, 0.5013, 0.6742], ["O", 0.5871, 0.9002, 0.6348], ["Y", 0.4178, 0.2385, 0.8862], ["Y", 0.8237, 0.9512, 0.7873], ["Y", 0.1679, 0.5852, 0.8132], ["O", 0.6232, 0.2189, 0.4225], ["O", 0.8112, 0.5194, 0.4566], ["Y", 0.5293, 0.7004, 0.3434], ["O", 0.0039, 0.4533, 0.5502], ["O", 0.9926, 0.9168, 0.3575], ["Y", 0.2041, 0.9827, 0.7597], ["La", 0.8395, 0.3067, 0.4747], ["O", 0.9123, 0.156, 0.8358], ["O", 0.3219, 0.2083, 0.6872], ["Y", 0.6282, 0.4252, 0.3951], ["O", 0.3288, 0.6305, 0.6767], ["O", 0.9427, 0.4906, 0.8282], ["O", 0.3091, 0.3094, 0.2435], ["O", 0.4025, 0.7081, 0.802], ["La", 0.4784, 0.6047, 0.8608], ["La", 0.5044, 0.3265, 0.7467], ["La", 0.241, 0.0835, 0.3469], ["O", 0.6299, 0.2256, 0.548], ["Y", 0.1571, 0.2641, 0.819], ["La", 0.4644, 0.9373, 0.8213], ["La", 0.116, 0.3046, 0.5614], ["O", 0.329, 0.4222, 0.6079], ["O", 0.3864, 0.4491, 0.7703], ["O", 0.6396, 0.6409, 0.3978], ["O", 0.8532, 0.1471, 0.5631], ["O", 0.8041, 0.1881, 0.6775], ["O", 0.1248, 0.2265, 0.3666], ["Y", 0.2149, 0.291, 0.4453], ["O", 0.6333, 0.9622, 0.7577], ["Y", 0.4654, 0.2025, 0.4868], ["O", 0.9101, 0.8266, 0.4725], ["O", 0.7635, 0.5331, 0.3265], ["La", 0.5289, 0.701, 0.7284], ["Y", 0.8829, 0.0421, 0.3717], ["La", 0.4877, 0.6619, 0.5958], ["O", 0.0976, 0.3941, 0.7633], ["La", 0.8726, 0.3564, 0.7445], ["La", 0.8094, 0.59, 0.838], ["O", 0.2114, 0.8201, 0.8089], ["O", 0.3913, 0.9735, 0.4928], ["O", 0.4415, 0.0698, 0.7541], ["O", 0.7163, 0.743, 0.8227], ["O", 0.0643, 0.3966, 0.4389], ["O", 0.223, 0.2459, 0.9043], ["O", 0.0934, 0.8436, 0.6885], ["O", 0.5141, 0.6036, 0.2668], ["La", 0.5203, 0.3624, 0.6065], ["La", 0.6229, 0.1428, 0.3266], ["O", 0.0733, 0.1255, 0.5007], ["Y", 0.4927, 0.9645, 0.5662], ["O", 0.1547, 0.7697, 0.2793], ["O", 0.2914, 0.5846, 0.3247], ["O", 0.682, 0.2775, 0.2451], ["La", 0.1843, 0.6306, 0.4942], ["La", 0.5816, 0.4347, 0.2607], ["O", 0.8462, 0.8445, 0.5849], ["O", 0.6029, 0.5707, 0.5408], ["La", 0.8288, 0.6503, 0.68], ["O", 0.0876, 0.7917, 0.5559], ["Y", 0.5133, 0.6077, 0.471], ["O", 0.3259, 0.7304, 0.5676], ["O", 0.8546, 0.2189, 0.3448], ["O", 0.2331, 0.4761, 0.8666], ["La", 0.2342, 0.3717, 0.691], ["Y", 0.1466, 0.9444, 0.4888], ["Y", 0.5593, 0.0559, 0.6888], ["Y", 0.9468, 0.5596, 0.2783], ["O", 0.5405, 0.129, 0.8876], ["La", 0.2791, 0.5143, 0.2427], ["Y", 0.8214, 0.3367, 0.6113], ["O", 0.0764, 0.1721, 0.6373], ["H", 0.2452, 0.2321, 0.2218], ["H", 0.7489, 0.2709, 0.2227], ["H", 0.8374, 0.6809, 0.2047], ["H", 0.2107, 0.8359, 0.2529], ["H", 0.6184, 0.1424, 0.9088], ["H", 0.8892, 0.2162, 0.8556], ["H", 0.2112, 0.3255, 0.9129], ["H", 0.6325, 0.9042, 0.9126]]}, "definitions": "The barrier for holes is the channel's valence edge less the insulator's, and that for electrons is the insulator's conduction edge less the channel's. By our own rule, the glass's valence edge passes over one filled level for every 20 anions, which in oxides usually puts it 0.2 to 0.7 eV under the highest, and with nitrogen can put it further. Its conduction edge passes over up to as many empty levels that are spread over fewer than ten atoms.", "run_times": ["r²SCAN and HSE06 on the channel in our DFT code, 2 runs (3 to 12 atoms): 22 to 28 s each on 16 vCPUs (AMD EPYC, Intel Xeon).", "melt, quench and vibrations of the glass with PET-MAD, 6 runs (95 atoms): 1,310 to 1,797 s each on 4 vCPUs (AMD EPYC).", "r²SCAN relaxation of the glass in our DFT code, 6 runs (95 atoms): 314 to 618 s each on 16 vCPUs (AMD EPYC, Intel Xeon).", "levels of the glass in our DFT code, once with HSE06 and twice with dielectric-dependent PBE0, 6 runs (95 atoms): 247 to 301 s each on 16 vCPUs (AMD EPYC).", "melt and quench of the film with PET-MAD, 16 runs (117 atoms): 1,186 to 2,096 s each on 4 vCPUs (AMD EPYC).", "relaxation of the sheet on the film with PET-MAD and D3, 16 runs (153 atoms): 379 to 645 s each on 4 vCPUs (AMD EPYC).", "r²SCAN+rVV10 relaxation of the stack in our DFT code, 16 runs (153 atoms): 76 to 275 s each on 16 vCPUs (AMD EPYC, Intel Xeon)."]}